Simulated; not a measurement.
{"material": "amorphous Sn₂₉Al₂₅In₂₄Ga₂₂ oxide", "nominal_atomic_percent": {"Al": 9.45, "Ga": 8.32, "In": 9.07, "O": 62.19, "Sn": 10.96}, "how_its_cells_were_made": "The learned potential PET-MAD-S 1.6 cooled 6 melts of about 100 atoms (starting temperature 3700 to 4300 K) at 82 to 95 K/ps, with its pressure corrected to DFT's, to 45% of their starting temperature, and then to 300 K in a few ps. VASP, in r²SCAN+rVV10 without spin, then relaxed each glass's atoms and volume at 0 K. Springs kept the hot anions from pairing. So fast a quench leaves more disorder than a real glass has, and the composition may really crystallise or unmix.", "cell": "Number 5 of 6. One cell's values scatter about the glass's.", "atoms_in_the_cell": {"Al": 10, "Ga": 9, "In": 9, "O": 64, "Sn": 11}, "structure": {"method": "A learned potential's quench, last relaxed in r²SCAN+rVV10 by our DFT code.", "cubic_cell_side_angstrom": 10.731, "positions_angstrom": {"Al": [[7.92, 3.51, 8.7], [1.3, 6.36, 4.84], [10.13, 1.8, 2.78], [6.01, 5.74, 10.09], [1.94, 1.85, 0.79], [2.31, 0.16, 3.46], [8.19, 0.46, 5.62], [8.25, 6.95, 1.04], [10.28, 3.15, 0.0], [4.4, 6.73, 3.52]], "Ga": [[0.29, 6.25, 0.12], [9.08, 10.29, 8.59], [2.84, 6.15, 9.43], [2.04, 9.15, 6.3], [10.12, 5.2, 2.59], [3.72, 10.63, 10.04], [0.9, 1.0, 8.83], [1.66, 3.21, 4.23], [0.9, 8.7, 8.97]], "In": [[9.12, 6.22, 8.43], [1.02, 4.06, 7.74], [5.31, 9.48, 5.02], [7.23, 1.48, 0.2], [5.29, 8.54, 0.75], [0.25, 1.16, 5.94], [4.39, 3.06, 9.32], [6.61, 4.24, 2.79], [10.49, 9.64, 1.13]], "O": [[1.6, 10.0, 7.88], [7.03, 10.66, 4.43], [2.55, 6.77, 3.69], [1.82, 1.92, 7.37], [5.19, 0.36, 6.39], [3.04, 4.59, 8.44], [1.89, 4.19, 2.76], [2.88, 3.18, 0.19], [8.83, 2.03, 5.38], [10.56, 4.61, 0.84], [0.41, 3.34, 5.7], [8.65, 2.91, 10.23], [5.02, 1.05, 0.26], [10.46, 10.24, 9.88], [9.85, 8.51, 7.96], [5.11, 9.47, 9.01], [4.66, 6.76, 9.55], [7.75, 10.55, 7.18], [9.63, 3.42, 3.26], [8.26, 5.58, 2.16], [3.39, 9.11, 0.23], [6.62, 2.26, 8.8], [0.19, 1.96, 1.18], [2.51, 6.02, 0.54], [10.06, 0.96, 7.82], [0.79, 7.92, 5.62], [0.57, 2.83, 9.39], [6.28, 8.3, 6.68], [4.75, 3.09, 7.14], [6.65, 7.05, 0.37], [5.87, 7.66, 4.08], [2.51, 7.63, 8.37], [7.58, 10.58, 9.71], [8.46, 8.14, 4.25], [10.44, 5.61, 4.47], [5.26, 5.98, 7.15], [9.72, 10.25, 5.4], [8.71, 8.58, 1.51], [0.31, 6.84, 2.01], [2.16, 0.03, 5.35], [9.32, 0.26, 2.43], [3.71, 8.47, 6.08], [4.08, 8.09, 2.38], [0.48, 5.79, 8.93], [4.13, 1.07, 8.59], [5.27, 4.29, 10.73], [4.83, 5.45, 4.73], [4.17, 0.02, 3.76], [7.31, 5.14, 9.04], [7.41, 4.75, 4.8], [8.53, 6.64, 6.47], [0.85, 1.48, 3.8], [4.72, 3.11, 2.75], [6.97, 2.13, 2.12], [1.4, 9.57, 2.55], [6.29, 10.08, 1.86], [2.04, 0.66, 10.25], [9.13, 4.09, 7.45], [5.01, 5.65, 2.2], [2.04, 5.36, 6.1], [3.2, 2.91, 5.14], [2.85, 1.2, 2.12], [0.94, 8.1, 10.72], [9.27, 6.79, 10.38]], "Sn": [[2.2, 7.81, 1.8], [4.62, 7.87, 7.82], [9.23, 4.0, 5.3], [3.58, 4.39, 1.6], [6.6, 6.51, 5.61], [3.92, 4.68, 6.3], [5.02, 1.16, 2.31], [3.58, 1.49, 6.53], [6.12, 0.32, 8.22], [9.55, 8.31, 5.87], [7.91, 9.61, 3.0]]}}, "density": {"method": "The volume that VASP's r²SCAN+rVV10 gave after the learned potential's quench.", "known_error": "It was 4% from the measured density (root mean square) in 45 oxide glasses and dense films.", "g_per_cm3": 5.73}, "thermal_conductivity": {"method": "Calculated by the harmonic theory of Allen and Feldman, in r²SCAN+rVV10 without spin, by our plane-wave PAW DFT code. That relaxed the cell's atoms again at its volume, to 0.003 eV/Å, and found its force constants by perturbation theory, at 500 eV and Γ. They were interpolated to 4×4×4 wavevectors, with the long-ranged forces of the Born charges. A mode's diffusivity sums its couplings to the others by the heat flux, and we gave that sum's delta function a Gaussian's standard deviation of 1.2 meV, which is four spacings of the lower half of the modes. The modes have Bose–Einstein statistics, and the structure is frozen at every temperature. Anharmonicity, the long free paths of sound waves, any electrons' heat and a film's interfaces are left out.", "known_error": "It usually reads low, and it failed its check on films. For about 55 bulk oxide glasses at room temperature, it gave a median 0.8 of the measured value, and 0.65 to 1.1 for eight in ten. About a quarter of those were measured as diffusivities, which we multiplied by our own heat capacities. For 19 oxide and nitride films the median was 0.8 too, but that range was 0.5 to 1.6, and it predicted the changes between one laboratory's films no better than assuming none. In–Zn and In–Ga–Zn oxides read 0.45 to 0.75, and no oxide of Hf or Zr could be checked. Other temperatures are nearly unchecked, and the cold values can be much lower still, as Si₃N₄'s was at 100 K.", "at_300_k_w_per_m_k": 0.842, "along_x_y_and_z_at_300_k_w_per_m_k": [0.853, 0.808, 0.867], "by_temperature_w_per_m_k": {"100 K": 0.417, "150 K": 0.583, "200 K": 0.701, "250 K": 0.784, "300 K": 0.842, "400 K": 0.915, "500 K": 0.955, "600 K": 0.978}}, "dielectric_response": {"method": "Perturbation theory in r²SCAN+rVV10 by our DFT code, on a shifted 2×2×2 mesh, with the ions' part from the harmonic modes at Γ. One soft mode can dominate that part in a cell.", "known_error": "These weren't themselves checked against measurements. In 356 oxide cells both constants were a median 2% above those of a method in VASP, whose static constant erred by about 25% against measured oxides. That one was 1.6 to 1.8 times too high for five of nine films with much La or Zr, and only 0.4 to 0.6 of the four highest measured constants, those of Nb₂O₅, SrTa₂O₆, LaLuO₃ and a bismuth borate.", "electronic_dielectric_constant": 3.86, "static_dielectric_constant": 12.7, "mean_born_charges_e": {"Al": 2.87, "Ga": 3.02, "In": 3.3, "O": -2.02, "Sn": 4.0}}, "run_times": ["r²SCAN+rVV10 relaxation, perturbation theory with a field and Allen–Feldman sums in our DFT code (103 atoms): 598 s on 16 vCPUs (AMD EPYC)."]}